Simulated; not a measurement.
{"formula": "Sr3Pt7Sn2", "space_group": "R-3m", "property": "plasma frequency and Fermi velocity", "method": {"name": "r²SCAN", "program": "The DFT code and BoltzTraP2 26.3.1", "known_error": "In our tests on 28 metals, its plasma frequencies missed the measured ones by 13% in the median and were mostly too high, most of all in the magnets Fe and FeSn, at 1.7 and 2.6 times the measured."}, "notes": ["BoltzTraP2 interpolated the bands from 264 irreducible k-points. The sums over the Fermi surface are at 300 K, without spin–orbit coupling. The plasma frequency is Drude's, unscreened. All electrons are taken to have one mean free path λ, which isn't calculated. Correlations that make electrons heavier are left out."], "values": {"plasma_frequency_eV": 3.76, "rms_fermi_velocity_1e5_m_per_s": 5.87, "resistivity_times_mean_free_path_1e-16_ohm_m2": 21.6, "lowest_plasma_frequency_eV": 2.52, "highest_plasma_frequency_eV": 5.44, "resistivity_times_mean_free_path_along_best_axis_1e-16_ohm_m2": 11.1, "resistivity_times_mean_free_path_along_worst_axis_1e-16_ohm_m2": 41.1}, "structure": {"cell": {"a": 5.725, "c": 26.108}, "sites": [["Sr", "3a", 0, 0, 0], ["Sr", "6c", 0, 0, 0.1416], ["Pt", "3b", 0, 0, 0.5], ["Pt", "18h", 0.1647, 0.8353, 0.4149], ["Sn", "6c", 0, 0, 0.3317]], "relaxed_in": "r²SCAN", "starting_structure": "a calculated one from the Alexandria database"}, "ground_state": {"method": "r²SCAN", "program": "dft", "energy_above_hull_meV_per_atom": 73, "magnetic_order": "none"}, "notes_on_the_results": {"notes": ["The plasma frequency is 2.52 eV in the ab plane and 5.44 along c, with a root mean square of 3.76. On their own k-mesh, these sums have 0.32 states per eV and atom at the Fermi level.", "The resistivity times λ is 41.1 × 10⁻¹⁶ Ω m² in the ab plane and 11.1 along c, with a harmonic mean of 21.6."]}, "run_times": {"this_property": ["r²SCAN single point with band energies (12 atoms, 196 k-points, bands at 40 k-points): 21 s on 4 vCPUs (AMD EPYC).", "r²SCAN single point with band energies, 4 runs (12 atoms, 196 k-points): from 9 s (bands at 98 k-points) to 26 s (bands at 320 k-points) on 16 vCPUs (AMD EPYC), summing to 78 s.", "BoltzTraP2, band interpolation and Boltzmann transport, 3 runs (12 atoms, 8 bands): from 5 s (40 irreducible k-points) to 6 s (98 irreducible k-points) on 4 vCPUs (Intel Xeon), summing to 16 s.", "Together these used 23 vCPU-minutes."]}}